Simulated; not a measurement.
{"reaction": "TiBr4 + H2O → TiBr3(OH) + HBr", "what": "Exchange of Br in titanium tetrabromide with H2O, in the gas", "ligands": {"OH": "hydroxo"}, "about": "Each species is calculated as one uncharged molecule in vacuum, in its lowest form found, whatever its form in a real solid, liquid or vapour. Molecules are chosen to fill series, and some have never been made.", "series": ["Exchange of Br in MBr4 with H2O, in the gas", "Exchange of X in TiX4 with H2O, in the gas", "Exchange of Br in TiBr4 with a co-reactant, in the gas"], "method": {"program": "The DFT code, in Gaussian basis sets, with all electrons and scalar relativity (X2C).", "structures": "Shapes, conformers and spins were searched with the learned potential OrbMol-v2. The lowest few of each spin were then relaxed in PBE0-D3(BJ), which also gave the harmonic vibrations. That used x2c-TZVPPall on C and H, and the energies' basis on other atoms.", "energies": "Single points on those structures, each with a search for lower electronic states, in x2c-TZVPPall (quadruple zeta from K on) with added diffuse functions, and with no counterpoise correction. Open shells are unrestricted, and so is a singlet where that lowers it. Each species has the spin that is lowest in ωB97M-V, which is the main method. ωB97M(2) is a double hybrid.", "CCSD(T)": "On restricted Hartree–Fock orbitals, in x2c-TZVPPall, plus MP2's change on going to x2c-QZVPPall with added diffuse functions. Hf to Hg instead have cc-pwCVTZ-PP and cc-pwCVQZ-PP, with core potentials. The valence is correlated, with any shells just under it, and the rest is frozen. It isn't extrapolated to a complete basis.", "thermal_terms": "An ideal gas at 1 bar, of rigid rotors with PBE0-D3(BJ)'s unscaled harmonic vibrations. The entropy of modes under about 100 cm⁻¹ is damped by Grimme's formula. Only one conformer counts, so entropies and free energies of floppy molecules are rough. All the methods share these terms, and the spin–orbit shift.", "charges_and_bond_orders": "Intrinsic charges and spin populations come from the DFT code's own form of intrinsic atomic orbitals, and bond orders are Wiberg–Mayer indices in similar orbitals.", "spin_orbit_coupling": "Only degenerate radicals' first-order lowering is counted, from their PBE0 orbitals, or for a free atom from the DFT code's built-in PBE atom."}, "check_against_measurements": "This reaction counts as unchecked, as the check had too few cases like it. On 30 measured exchange enthalpies (nearly all the mean, per ligand, of replacing all of a centre's halides, methyls or hydrides with HF or water), ωB97M-V is off by a mean of 5 kJ/mol (11%), and passes the marks that were set beforehand.", "check_of_the_search": "Of 139 random reactions that were searched again, with 2.5 times the effort and other random starts, 0 of 263 species and 2 of 32 saddles came out over 4 kJ/mol lower. The largest fall in a barrier was 41 kJ/mol (13%). The reaction enthalpies moved by a mean of 0.1 kJ/mol (0.04%). That leaves out 1 whose repeat hadn't ended.", "products_less_reactants": {"enthalpy_at_298_K_kJ_per_mol": {"ωB97M-V": 4.3, "PBE0-D3(BJ)": 16.4, "r²SCAN-D4": 13.4, "ωB97M(2)": 22.7, "CCSD(T)": 16.5}, "agreement": "The 5 values agree on its sign. They span 18 kJ/mol, or 427% of ωB97M-V's.", "its_parts_kJ_per_mol": {"ωB97M-V electronic energy": 15.2, "spin–orbit shift": 0.0, "PBE0-D3(BJ) zero-point energy": -11.2, "heating to 298 K": 0.3}, "PBE0-D3(BJ)_entropy_at_298_K_J_per_mol_K": 33, "ωB97M-V_Gibbs_energy_at_1_bar_kJ_per_mol": {"298 K": -5, "500 K": -13, "700 K": -22}, "D3(BJ)_dispersion's_part_of_PBE0's_value_kJ_per_mol": 4.3}, "barrier": {"path": "One step, in the reactant's spin, in which one molecule of the co-reactant binds to the centre, and passes a hydrogen to the leaving ligand's donor atom. No other mechanism was searched, and one may be faster. Any complex of the two reactants isn't calculated here. Where a Lewis acid meets a base such as NH3 or H2O, the barrier from their complex can be higher by 100 kJ/mol or more.", "search": "It's the lowest found in 16 tries with the learned potential OrbMol-v2, refined in PBE0-D3(BJ). It was followed downhill to both sides in PBE0-D3(BJ) too.", "check_against_measurements": "This kind of step is unchecked, as the check had no such case. A check on 9 measured activation energies (of β-hydride elimination from alkyls of B, Al and Ga, and of the decay of SiH4, Si2H6 and GeH4) missed its marks, as only 5 gave a saddle in PBE0. With ωB97M-V added for such saddles, 9 of the same cases give one, and ωB97M-V is off by a mean of 10 kJ/mol (6.3%), and most on Si2H6, whose saddle lies under its products. Its changes between like molecules are 83% off, and too few are clear for a verdict.", "from_the_separate_reactants_to_the_saddle_without_tunnelling": {"enthalpy_at_298_K_kJ_per_mol": {"ωB97M-V": 43.3, "PBE0-D3(BJ)": 39.3, "r²SCAN-D4": 33.8, "ωB97M(2)": 55.7, "CCSD(T)": 49.1}, "agreement": "The 5 values agree on its sign. They span 22 kJ/mol, or 50% of ωB97M-V's.", "its_parts_kJ_per_mol": {"ωB97M-V electronic energy": 56.9, "spin–orbit shift": 0.0, "PBE0-D3(BJ) zero-point energy": -10.1, "heating to 298 K": -3.5}, "PBE0-D3(BJ)_entropy_at_298_K_J_per_mol_K": -124, "ωB97M-V_Gibbs_energy_at_1_bar_kJ_per_mol": {"298 K": 80, "500 K": 107, "700 K": 133}, "D3(BJ)_dispersion's_part_of_PBE0's_value_kJ_per_mol": -8.4}, "saddle_in_PBE0-D3(BJ)": {"imaginary_wavenumber_cm⁻¹": 721, "breaking": [{"bond": "O–H", "length_Å": 1.318, "order": 0.3}, {"bond": "Ti–Br", "length_Å": 2.975, "order": 0.25}], "forming": [{"bond": "Br–H", "length_Å": 1.59, "order": 0.6}, {"bond": "Ti–O", "length_Å": 1.885, "order": 0.71}], "moving_hydrogen's_intrinsic_charge_e": 0.26, "centre's_intrinsic_charge_e": 1.18, "atoms_Å": "Ti 0.000 0.000 0.000; Br 1.115 -2.316 -1.498; Br -0.386 2.202 0.667; Br 0.804 -0.968 1.947; Br -2.122 -0.743 -0.561; O 1.212 0.452 -1.372; H 1.471 -0.786 -1.743; H 1.639 1.282 -1.596"}}, "rates": {"method": "Transition-state theory for this one path, with no tunnelling or recrossing, for a free precursor molecule in 100 Pa of the co-reactant. It's capped where the step or its reverse would outrun the collisions of hard spheres 5 Å across. Where the two bind by over about 90 kJ/mol, most of the precursor can be held as their complex, and reacts more slowly than this. It's the forward rate alone, in the high-pressure limit, so a small molecule at a reactor's pressure can be far slower, and a surface far faster. The rates aren't checked against measurements, and an error of 10 kJ/mol changes one 8-fold at 300 °C. The methods share their entropies, whose error can be tenfold too, and isn't in the spread.", "200 °C": {"log10_of_the_rate_per_s": {"ωB97M-V": -1.4, "PBE0-D3(BJ)": -1.0, "r²SCAN-D4": -0.4, "ωB97M(2)": -2.8, "CCSD(T)": -2.0}, "spread_across_methods_in_powers_of_ten": 2.4, "in_ωB97M-V": {"set_by": "the saddle", "ΔH_kJ_per_mol": 44, "log10_of_the_prefactor_of_exp(−ΔH/RT)_per_s": 3.5}}, "300 °C": {"log10_of_the_rate_per_s": {"ωB97M-V": -0.5, "PBE0-D3(BJ)": -0.1, "r²SCAN-D4": 0.4, "ωB97M(2)": -1.6, "CCSD(T)": -1.0}, "spread_across_methods_in_powers_of_ten": 2.0, "in_ωB97M-V": {"set_by": "the saddle", "ΔH_kJ_per_mol": 45, "log10_of_the_prefactor_of_exp(−ΔH/RT)_per_s": 3.6}}, "400 °C": {"log10_of_the_rate_per_s": {"ωB97M-V": 0.1, "PBE0-D3(BJ)": 0.4, "r²SCAN-D4": 0.9, "ωB97M(2)": -0.8, "CCSD(T)": -0.3}, "spread_across_methods_in_powers_of_ten": 1.7, "in_ωB97M-V": {"set_by": "the saddle", "ΔH_kJ_per_mol": 47, "log10_of_the_prefactor_of_exp(−ΔH/RT)_per_s": 3.7}}}, "species": [{"species": "TiBr4", "name": "titanium tetrabromide", "formula": "Br4Ti", "spin": "singlet", "starts_relaxed": {"by the learned potential": 16, "by DFT, until clearly higher": 3}, "in_PBE0-D3(BJ)": {"bonds_to_the_centre": [{"ligand": "Br", "count": 4, "distances_Å": {"Ti–Br": 2.311}, "bond_order": 1.12, "relaxed_force_constant_N_per_m": 223, "ligand's_intrinsic_charge_e": -0.26}], "angles_degrees": {"Br–Ti–Br": [109, 110]}, "centre's_charge_e": {"intrinsic": 1.04, "Bader": 1.91}, "dipole_moment_D": 0.0, "highest_filled_level_eV": -8.73, "orbital_gap_eV": 5.1, "zero_point_energy_kJ_per_mol": 11.0, "entropy_at_298_K_J_per_mol_K": 387, "strongest_harmonic_infrared_bands_[cm⁻¹,km/mol]": [[399, 279]], "atoms_Å": "Ti 0.000 0.000 0.000; Br 1.681 -1.258 -0.967; Br 0.692 2.196 0.197; Br -0.484 -0.845 2.096; Br -1.889 -0.092 -1.327"}}, {"species": "H2O", "name": "water", "formula": "H2O", "smiles": "O", "spin": "singlet"}, {"species": "TiBr3(OH)", "name": "tribromo(hydroxo)titanium", "formula": "HBr3OTi", "spin": "singlet", "starts_relaxed": {"by the learned potential": 24, "by DFT, until clearly higher": 3}, "in_PBE0-D3(BJ)": {"bonds_to_the_centre": [{"ligand": "Br", "count": 3, "distances_Å": {"Ti–Br": 2.329}, "bond_order": 1.06, "relaxed_force_constant_N_per_m": 208, "ligand's_intrinsic_charge_e": -0.31}, {"ligand": "OH", "count": 1, "distances_Å": {"Ti–O": 1.746}, "bond_order": 1.16, "relaxed_force_constant_N_per_m": 369, "ligand's_intrinsic_charge_e": -0.27}], "angles_degrees": {"Br–Ti–Br": [109, 110], "Br–Ti–O": [109]}, "centre's_charge_e": {"intrinsic": 1.2, "Bader": 2.05}, "dipole_moment_D": 2.33, "highest_filled_level_eV": -8.45, "orbital_gap_eV": 5.2, "zero_point_energy_kJ_per_mol": 40.6, "entropy_at_298_K_J_per_mol_K": 410, "strongest_harmonic_infrared_bands_[cm⁻¹,km/mol]": [[263, 109], [393, 113], [410, 138], [823, 160], [3939, 362]], "atoms_Å": "Ti 0.000 0.000 0.000; Br -2.206 0.716 0.211; Br 1.257 0.698 1.834; Br 0.883 0.880 -1.967; O 0.028 -1.743 -0.092; H -0.282 -2.500 -0.589"}}, {"species": "HBr", "name": "hydrogen bromide", "formula": "HBr", "smiles": "Br", "spin": "singlet"}], "run_times": ["search over shapes, conformers and spins, with the learned potential OrbMol-v2, 4 runs (2 to 6 atoms): 10 to 25 s each on 4 vCPUs (AMD EPYC).", "PBE0-D3(BJ) relaxations and vibrations, in the DFT code, 4 runs (2 to 6 atoms): 6 to 1,030 s each on 4 vCPUs (AMD EPYC).", "single points in four functionals, with PBE0's charges and bond orders, in the DFT code, 4 runs (2 to 6 atoms): 10 to 184 s each on 4 vCPUs (AMD EPYC).", "CCSD(T) in a triple-zeta basis, and MP2 in a quadruple-zeta one, in the DFT code, 3 runs (5 to 8 atoms): 56 to 264 s each on 16 vCPUs (AMD EPYC).", "CCSD(T) in a triple-zeta basis, and MP2 in a quadruple-zeta one, in the DFT code, 2 runs (2 to 3 atoms): 3 s each on 4 vCPUs (AMD EPYC).", "search for the saddle point, with the learned potential OrbMol-v2 (8 atoms): 73 s on 4 vCPUs (AMD EPYC).", "PBE0-D3(BJ) saddle search and vibrations, in the DFT code (8 atoms): 1,394 s on 8 vCPUs (AMD EPYC).", "single points in four functionals, with PBE0's charges and bond orders, in the DFT code (8 atoms): 162 s on 8 vCPUs (AMD EPYC)."]}